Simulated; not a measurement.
{"formula": "MgSiP2", "space_group": "I-42d", "property": "relaxed structure and ground state", "method": {"name": "r²SCAN", "program": "dft", "in_general": "The crystal is relaxed with density functional theory in a plane-wave PAW code, using r²SCAN, a meta-GGA functional, with spin. DFT starts from a learned potential's guess (PET-MAD or PET-OMat) where that lies near the starting structure, and from the starting structure too where the guess goes far. A few collinear magnetic orders are tried wherever a moment survives, and the relaxation keeps the starting symmetry unless such an order lowers it. All this is at 0 K, for perfectly ordered crystals, without zero-point energy, spin–orbit coupling, a Hubbard U or long-range dispersion forces."}, "structure": {"cell": {"a": 5.721, "c": 10.195}, "sites": [["Mg", "4a", 0, 0, 0], ["Si", "4b", 0, 0, 0.5], ["P", "8d", 0.2927, 0.25, 0.125]], "relaxed_in": "r²SCAN", "starting_structure": "a calculated one from the Open Quantum Materials Database", "before_relaxation": {"space_group": "I-42d", "cell": {"a": 5.737, "c": 10.253}, "sites": [["Mg", "4a", 0, 0, 0], ["Si", "4b", 0, 0, 0.5], ["P", "8d", 0.2911, 0.25, 0.125]]}}, "values": {"volume_Å3_per_atom": 20.86, "density_g_per_cm3": 2.28, "formation_energy_eV_per_atom": -0.527, "cohesive_energy_eV_per_atom": 3.81, "band_gap_eV": 1.62, "least_direct_gap_eV": 1.62, "magnetic_order": "none"}, "notes_on_the_results": {"notes": ["Relaxed MgSiP₂: space group I-42d, 8 atoms in the primitive cell, 20.86 Å³ per atom, 2.28 g/cm³", "Neighbours: Mg has 4 P at 2.54 Å [MgP₄ tetrahedron, angles 105 to 120°]. Si has 4 P at 2.25 Å [SiP₄ tetrahedron]. P has 2 Si at 2.25 Å (116° apart) and 2 Mg at 2.54 Å. The shortest Mg–Mg distance is 3.83 Å, Mg–Si 3.83 Å and Si–Si 3.83 Å.", "Formation energy: −0.527 eV per atom, from hcp Mg (space group P6_3/mmc), Si (space group Fd-3m) and black P (space group Cmce; measured enthalpies usually start from red P or else from white P, which lies higher).", "Magnetism: no moments survive from a start with parallel spins.", "Band gap (r²SCAN): 1.62 eV, direct, at Γ."]}, "run_times": {"this_calculation": ["r²SCAN single point, 2 runs (8 atoms): 5 s (245 k-points) and 11 s (75 k-points, spin-polarised) on 4 vCPUs (AMD EPYC).", "r²SCAN relaxation (8 atoms, 75 k-points, 4 steps): 11 s on 4 vCPUs (AMD EPYC).", "r²SCAN single point with band energies, 2 runs (8 atoms, 75 k-points): 3 s (bands at 3 k-points) and 7 s (bands at 59 k-points) on 4 vCPUs (AMD EPYC).", "Together these used 2.5 vCPU-minutes."]}}